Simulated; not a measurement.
{"formula": "MgAuP", "space_group": "P3m1", "property": "relaxed structure and formation energy", "method": {"name": "r²SCAN", "program": "dft", "known_error": "On compounds other than oxides and halides in our tests, it missed measured formation enthalpies by 0.06 eV per atom and volumes by 1.6% on average. Its competing phases and elements may have used any of our builds. Put on one zero, their energies agreed within 0.13 meV per atom in nine of ten, but about one magnetic run in fifty ended in another state."}, "notes": ["A learned potential took the relaxation's first steps, and DFT finished it. No distortion of lower symmetry was looked for, except any that an order of spins or orbitals brings, so the crystal may be unstable against one.", "The values with spin–orbit coupling rest on a further run, with no atom moved. All the others leave it out.", "The hull is built from a list of measured and predicted phases of these elements, in the same method. Most of those were relaxed by a learned potential and then loosely by DFT, which in a few left the potential's cell as it was.", "In our tests the cohesive energies of 22 transition metals missed by 0.4 eV per atom on average, and a compound carries its elements' errors in proportion.", "The states at the Fermi level are averaged over about 0.1 eV.", "A label such as Mg1 counts that element's sites, in the structure's order.", "The formation energy is relative to hcp Mg, fcc Au and black P (measured enthalpies usually start from red P or else from white P, which lies higher)."], "values": {"formation_energy_eV_per_atom": -0.436, "energy_above_hull_meV_per_atom": 86, "cohesive_energy_eV_per_atom": 3.28, "band_gap_eV": 0.0, "states_at_fermi_level_per_eV_per_atom": 0.18, "unenhanced_sommerfeld_coefficient_mJ_per_K2_per_mol_of_atoms": 0.43, "density_g_per_cm3": 6.94, "volume_Å3_per_atom": 20.11, "magnetic_order": "none", "formation_energy_with_spin_orbit_eV_per_atom": -0.444, "band_gap_with_spin_orbit_eV": 0.0, "states_at_fermi_level_with_spin_orbit_per_eV_per_atom": 0.19, "dimensions_of_bonding": 3, "is_polar": true, "nearest_neighbours_Å": {"Au–P": 2.34, "Mg–P": 2.57}, "neighbours": {"Mg1": "3 P at 2.57 Å and 3 Au at 2.80 Å", "Mg2": "6 P (3 at 2.83 and 3 at 3.04 Å) and 3 Au at 2.88 Å [MgP₆ trigonal prism]", "Au1": "3 P at 2.40 Å and 3 Mg at 2.88 Å [AuP₃ trigonal plane]", "Au2": "2 P at 2.34 and 2.43 Å (180° apart) and 3 Mg at 2.80 Å", "P1": "1 Au at 2.43 Å and 6 Mg (3 at 2.57 and 3 at 2.83 Å)", "P2": "4 Au (1 at 2.34 and 3 at 2.40 Å) and 3 Mg at 3.04 Å"}, "shortest_distances_of_other_pairs_Å": {"Mg–Mg": 3.43, "Au–Au": 3.53}, "lowest_mixture_of_other_formulas": [{"formula": "Mg3P2", "space_group": "Ia-3", "share_of_atoms": 0.43, "formation_energy_eV_per_atom": -0.824, "structure_is_from": "the Materials Project"}, {"formula": "MgAu3", "space_group": "Cmcm", "share_of_atoms": 0.301, "formation_energy_eV_per_atom": -0.408, "structure_is_from": "the Materials Project"}, {"formula": "Au2P3", "space_group": "C2/m", "share_of_atoms": 0.269, "formation_energy_eV_per_atom": -0.166, "structure_is_from": "the Materials Project"}], "energy_above_that_mixture_meV_per_atom": 86}, "structure": {"cell": {"a": 4.133, "c": 8.157}, "sites": [["Mg", "1a", 0, 0, 0], ["Mg", "1b", "1/3", "2/3", 0.3028], ["Au", "1a", 0, 0, 0.5013], ["Au", "1c", "2/3", "1/3", 0.82], ["P", "1c", "2/3", "1/3", 0.1174], ["P", "1c", "2/3", "1/3", 0.5335]], "relaxed_in": "r²SCAN", "before_relaxation": {"source": "a calculated one from the Alexandria database", "space_group": "P3m1", "cell": {"a": 4.179, "c": 8.176}, "sites": [["Mg", "1a", 0, 0, 0], ["Mg", "1b", "1/3", "2/3", 0.3016], ["Au", "1a", 0, 0, 0.4962], ["Au", "1c", "2/3", "1/3", 0.816], ["P", "1c", "2/3", "1/3", 0.1151], ["P", "1c", "2/3", "1/3", 0.527]]}}, "notes_on_the_results": {"notes": ["Through its 3 P, Mg1 shares edges with 3 Mg, and corners with 9 Mg (Mg–P–Mg 107 to 169°) and 3 Au. Through its 6 P, Mg2 shares edges with 9 Mg and 3 Au, and corners with 3 Mg (Mg–P–Mg 169°) and 9 Au. Through its 3 P, Au1 shares edges with 3 Mg, and corners with 3 Mg and 9 Au (Au–P–Au 96 to 119°). Through its 2 P, Au2 shares corners with 9 Mg and 3 Au (Au–P–Au 96°).", "Another structure of this formula, one built by analogy with a form of MgCuP, in space group Pnma, lies 81 meV per atom above the crystal.", "No lower state came from starting with parallel spins.", "Its electrons could fill whole bands, but these overlap the next by at least 1.96 eV."]}, "run_times": {"relaxation_and_ground_state": ["The learned potential PET-MAD, first guess at the structure, which DFT may not use (6 atoms): 14 s on 4 vCPUs (AMD EPYC).", "r²SCAN single point, 5 runs (6 atoms): from 7 s (375 k-points, light settings) to 15 s (882 k-points) on 4 vCPUs, summing to 51 s.", "r²SCAN relaxation (6 atoms, 405 k-points, 6 steps): 15 s on 4 vCPUs (Intel Xeon).", "r²SCAN relaxation (6 atoms, 882 k-points, 6 steps): 17 s on 16 vCPUs (AMD EPYC).", "r²SCAN single point with band energies (6 atoms, 450 k-points, bands at 212 k-points): 23 s on 4 vCPUs (Intel Xeon).", "r²SCAN single point with density of states (6 atoms, 196 k-points, 1,568-point k-mesh for the density of states): 15 s on 4 vCPUs (AMD EPYC).", "r²SCAN+SOC single point with density of states (6 atoms, 196 k-points, 1,568-point k-mesh for the density of states): 13 s on 16 vCPUs (AMD EPYC).", "Together these used 16 vCPU-minutes."]}}